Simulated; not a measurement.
{"formula": "MnSc2O4", "space_group": "Fd-3m", "property": "band gap and magnetic moments under pressure", "method": {"name": "r²SCAN+U (U = 1.7 eV on Mn), from cells of slightly less and more volume with the shape and atoms relaxed, at 0 K", "program": "dft", "known_error": "In our tests of r²SCAN on nine mostly stiff crystals without moments, the gap's dE/d ln V was on average 1.0 eV from the measured one and its dE/dP 7 meV per GPa, though a soft crystal's error per GPa can be many times that, and those tests say nothing of a magnet's slopes."}, "notes": ["The remaining notes are on the crystal's structure and ground state.", "In our tests on oxides of divalent Mn or Ni, the gap in r²SCAN with a U was mostly too narrow, by up to 1.8 eV.", "r²SCAN+U can choose the wrong magnetic order, or give one to a crystal that really has none."], "structure": {"origin_choice": 2, "cell": {"a": 8.842}, "sites": [["Mn", "8a", 0.125, 0.125, 0.125], ["Sc", "16d", 0.5, 0.5, 0.5], ["O", "32e", 0.2614, 0.2614, 0.2614]], "relaxed_in": "r²SCAN+U (U = 1.7 eV on Mn)", "starting_structure": "a calculated one from the Open Quantum Materials Database"}, "values": {"gap_slope_with_pressure_meV_per_GPa": -20.9, "gap_slope_with_log_volume_eV": 3.29, "least_direct_gap_slope_with_log_volume_eV": 3.27, "log_moment_slope_with_log_volume": 0.06, "hydrostatic_bulk_modulus_GPa": 157}, "ground_state": {"method": "r²SCAN+U", "program": "dft", "energy_above_hull_meV_per_atom": 0, "band_gap_eV": 3.5, "magnetic_order": "antiferromagnetic"}, "notes_on_the_results": {"notes": ["With 2% less and more volume (steps of 0.02 in ln V), and the shape and atoms relaxed, in the same magnetic order, the pressure changes by +3.28 and −3.02 GPa, which is a bulk modulus of 157 GPa.", "The r²SCAN+U gap changes by −68 meV when squeezed and by +64 meV when stretched, so dE/d ln V is 3.29 eV and dE/dP is −20.9 meV per GPa.", "The least direct gap changes by −68 meV when squeezed and by +63 meV when stretched, so its dE/d ln V is 3.27 eV and its dE/dP is −20.7 meV per GPa.", "The integral of the spin density's size, which is 0.71 μB per atom, changes by −0.13% when squeezed and by +0.12% when stretched, so d ln m/d ln V is 0.06."]}, "run_times": {"this_property": ["r²SCAN+U relaxation in a fixed cell, 3 runs (14 atoms, 6×6×6 k-mesh, spin-polarised): from 12 s (1 step) to 17 s (3 steps) on 16 vCPUs (AMD EPYC), summing to 44 s.", "r²SCAN+U single point with band energies, 3 runs (14 atoms, 6×6×6 k-mesh, bands at 23 k-points, spin-polarised): 22 to 25 s each on 4 vCPUs (AMD EPYC), summing to 71 s.", "Together these used 16 vCPU-minutes."]}}